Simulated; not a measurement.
{"formula": "MnCo4Al5", "space_group": "P4/mmm", "property": "surface energy and work function", "of": {"face": "(0 0 1)", "terminations": ["Al, with Co at 1.36 Å, Al at 2.77 Å, Co at 4.17 Å, Al at 5.57 Å, Co at 6.97 Å, Al at 8.37 Å and Co at 9.78 Å beneath it as cut", "Mn, with Al at 1.64 Å beneath it as cut"]}, "method": {"name": "r²SCAN on a slab", "program": "dft", "known_error": "In our r²SCAN tests on four faces of Fe and Ni, work functions were 0.25 to 1.0 eV too low, and Fe's mean surface energy matched measurement; other magnets' are untested."}, "notes": ["The slab was started in the crystal's magnetic order, and no other was tried at the face.", "The surface stress is rough: in our test on one face of a metal, it went from 0.8 to 1.9 N/m with the mesh and the thickness.", "The moments are sizes, for each element's outermost atoms, however deep those lie. Each is within a sphere whose radius is about 0.4 of its atom's shortest bond, so a change in that bond at the face changes the value by that alone.", "The cut breaks 49.1 Mn–Al (2.60 Å) bonds per nm², for the two new faces together.", "The slab's two sides differ, so its energy and stress are their means, and any pair of numbers is in the order of the terminations.", "The slab is bare and stoichiometric. A learned potential (PET-OMat) chose its cut and starting positions, from which r²SCAN relaxed it, with its middle held. A reconstruction may have been missed, and no other thickness was tried.", "The remaining notes are on the crystal's structure and ground state.", "r²SCAN puts the magnetic metals Cr, Fe and Co too low in energy beside many of their compounds, so one that has been made can seem unstable, most of all where that element is among its competing phases.", "r²SCAN can give a metal moments that are too large, or that the real one lacks, and can choose the wrong order."], "values": {"mean_surface_energy_J_per_m2": 1.86, "work_function_eV": [3.63, 3.7], "mean_tensile_surface_stress_averaged_over_directions_N_per_m": 1.5, "outer_atoms_move_out_from_slab_middle_A": [{"Al": -0.02}, {"Mn": 0.11}], "moment_within_spheres_of_topmost_atoms_μB": [{"Co": 0.82, "Mn": 2.75}, {"Co": 0.56, "Mn": 3.82}], "their_moment_within_spheres_in_the_crystal_μB": [{"Co": 0.67, "Mn": 2.74}, {"Co": 0.67, "Mn": 2.74}]}, "structure": {"cell": {"a": 2.855, "c": 14.416}, "sites": [["Mn", "1a", 0, 0, 0], ["Co", "2g", 0, 0, 0.2081], ["Co", "2g", 0, 0, 0.403], ["Al", "1d", 0.5, 0.5, 0.5], ["Al", "2h", 0.5, 0.5, 0.1136], ["Al", "2h", 0.5, 0.5, 0.306]], "relaxed_in": "r²SCAN", "starting_structure": "a calculated one from the Alexandria database", "slab": {"atoms": 20, "thickness_A": 28.8, "surface_cell": {"a": 2.85, "b": 2.85, "gamma": 90.0}}}, "ground_state": {"method": "r²SCAN", "program": "dft", "energy_above_hull_meV_per_atom": 10, "magnetic_order": "antiferromagnetic"}, "run_times": {"this_property": ["The learned potential PET-OMat, first guess at the structure, which DFT may not use (20 atoms): 9 s on 4 vCPUs (AMD EPYC).", "The learned potential PET-OMat, screening and relaxations of candidate slabs, 5 runs: from 33 s (at most 96 atoms, 1 face) to 2.5 min (at most 142 atoms, 6 faces) on 16 vCPUs, summing to 5.7 min.", "r²SCAN relaxation in a fixed cell, 3 runs (spin-polarised, cell with vacuum): from 54 s (20 atoms, 169 k-points, 4 steps) to 5.4 min (80 atoms, 26 k-points, 6 steps) on 16 vCPUs (Intel Xeon), summing to 11 min.", "r²SCAN single point, 6 runs (spin-polarised): from 40 s (20 atoms, 1,083 k-points) to 11 min (80 atoms, 38 k-points, cell with vacuum) on 16 vCPUs (Intel Xeon), summing to 22 min.", "Together these used 10 vCPU-hours.", "These runs were for 3 cuts of its faces together."]}}